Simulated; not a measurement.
{"formula": "Rb3Tl3PtO8", "space_group": "R-3m", "property": "refractive index and optical absorption", "method": {"name": "r²SCAN by independent particles, moved to HSE06's gap, without excitons, local fields, phonons or spin–orbit coupling", "program": "dft", "known_error": "In our tests on 54 crystals with direct gaps over 1.2 eV, it missed the refractive index measured below the gap by 3% on average, while Abbe numbers were about a quarter too high, and absorption near the edge was often only half the measured."}, "notes": ["If p, d or f levels of Tl and Pt form a band edge, spin–orbit coupling mixes them, which can brighten a weak or forbidden transition, though not one that parity forbids, and can shrink the spread between polarisations.", "The onsets share the error of HSE06's gap. We have no test on such crystals, and in our tests on nine compounds of Pd, Pt or Ir without moments, none an oxide, fluoride or chloride, HSE06 missed the measured gap by 0.3 eV on average, either way.", "The remaining notes are on the crystal's structure and ground state.", "In our tests on compounds of Rh, Ir, Pd, Pt or Au with oxygen or a halogen, the gap in r²SCAN was typically 30 to 50% narrower than HSE06's, which may itself be too wide.", "With spin–orbit coupling a gap in r²SCAN is usually too narrow, so it needn't be nearer the real one than the gap without."], "caution": "Some of these results are doubtful; see the notes after them.", "structure": {"cell": {"a": 6.792, "c": 19.375}, "sites": [["Rb", "9d", 0.5, 0, 0.5], ["Tl", "9e", 0.5, 0, 0], ["Pt", "3a", 0, 0, 0], ["O", "6c", 0, 0, 0.2724], ["O", "18h", 0.1473, 0.8527, 0.055]], "relaxed_in": "r²SCAN", "starting_structure": "a guess, made by putting other elements into another crystal's structure, and relaxing or resizing it with learned potentials"}, "values": {"refractive_index_at_long_wavelengths": 2.18, "electronic_permittivity": 4.74, "refractive_index_at_589_nm": 2.32, "refractive_index_at_589_nm_by_polarisation": {"across c": 2.44, "along c": 2.06}, "birefringence_at_long_wavelengths": 0.29, "birefringence_at_589_nm": 0.383, "abbe_number": null, "onset_of_direct_absorption_at_1_per_μm_eV": 2.8, "onset_above_band_gap_eV": 0.66, "onset_of_direct_absorption_at_10_per_μm_eV": 3.24, "direct_absorption_at_589_nm_per_μm": 0, "efficiency_of_an_ideal_solar_cell_0.5_μm_thick_by_direct_absorption_percent": 6.9}, "ground_state": {"method": "r²SCAN", "program": "dft", "energy_above_hull_meV_per_atom": 1, "magnetic_order": "none"}, "notes_on_the_results": {"notes": ["Every transition is moved up by 0.81 eV, which makes the least direct gap 2.26 eV, as in HSE06. The band gap in HSE06 is 2.14 eV, and without phonons nothing is absorbed between the two.", "The transition across r²SCAN's least direct gap, at Γ, is forbidden or nearly so: its Kane energy 2|p|²/m is under 0.01 eV. The first transition at that point whose mean Kane energy is 1 eV or more lies 1.24 eV higher.", "Direct absorption that is under 1 per μm, but can still matter in a thick piece, begins at the least direct gap of 2.26 eV.", "Some polarisation reaches 1 per μm at 2.79 eV, and at 3.22 eV all of them do, a spread of 0.43 eV. By axis, it is first reached at 2.79 eV across c and 3.22 eV along c.", "Up to 9 eV, the mean ε₂, smoothed by 0.1 eV, has peaks of 3.4 at 3.6 eV, 5.9 at 4.7 eV, 4.6 at 5.7 eV and 5.1 at 6.7 eV.", "The mean index rises by 0.1497 from 656 to 486 nm, for an Abbe number of 8.8, which doesn't count, since the crystal absorbs at or near those wavelengths.", "Sunlight (AM1.5G) offers 11.6 mA/cm² above the band gap of 2.14 eV, of which a film 500 nm thick on a mirror, with no reflection at its front, absorbs 4.1 by direct transitions. With only the radiative loss of a perfect absorber with that gap, a film's efficiency would be 6.9%.", "Spin–orbit coupling, which is left out, narrows the least direct gap by 0.12 eV, and may move the onsets by as much."]}, "run_times": {"this_property": ["HSE06 single point with band energies (15 atoms, 4×4×4 k-mesh, bands at 1 k-point): 30 s on 16 vCPUs (Intel Xeon).", "r²SCAN single point with independent-particle optics (15 atoms, 4×4×4 k-mesh, 124 bands, k·p interpolation between the k-points): 53 s on 4 vCPUs (Intel Xeon).", "r²SCAN single point with independent-particle optics (15 atoms, 4×4×4 k-mesh, 1 k-point for the optics, 26 empty bands): 15 s on 4 vCPUs (Intel Xeon).", "Together these used 13 vCPU-minutes."]}}